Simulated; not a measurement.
{"formula": "MgNiO3", "space_group": "Pnma", "property": "relaxed structure and formation energy", "method": {"name": "r²SCAN+U (U = 2.4 eV on Ni)", "program": "dft", "known_error": "On oxides and halides with a U in our tests, it missed measured formation enthalpies by 0.03 eV per atom and volumes by 1% on average. Its competing phases and elements may have used any of our builds. Put on one zero, their energies agreed within 0.13 meV per atom in nine of ten, but about one magnetic run in fifty ended in another state."}, "notes": ["The hull is built from a list of measured and predicted phases of these elements, in the same method. Most of those were relaxed by a learned potential and then loosely by DFT, which in a few left the potential's cell as it was.", "The energies of the metals with a U, and of O₂, F₂ and Cl₂, each have a shift that is fitted to measured formation enthalpies.", "A label such as O1 counts that element's sites, in the structure's order.", "The formation energy is relative to hcp Mg, Ni's fitted energy and O₂'s fitted energy.", "In a compound of low-spin Fe, Co or Ni without moments, the gap in r²SCAN+U can be too wide as well as too narrow."], "caution": "Some of these results are doubtful; see the notes after them.", "values": {"formation_energy_eV_per_atom": -1.567, "energy_above_hull_meV_per_atom": 172, "band_gap_eV": 0.38, "gap_is_direct": false, "least_direct_gap_eV": 0.44, "density_g_per_cm3": 4.96, "volume_Å3_per_atom": 8.77, "magnetic_order": "none", "dimensions_of_bonding": 3, "is_polar": false, "nearest_neighbours_Å": {"Ni–O": 1.86, "Mg–O": 2.03}, "neighbours": {"Mg": "8 O (6 at 2.03 to 2.22 and 2 at 2.56 Å) [1 more O at 3.01 Å]", "Ni": "6 O (2 at 1.86, 2 at 1.87 and 2 at 1.90 Å) [NiO₆ octahedron]", "O1": "2 Ni at 1.90 Å and 2 Mg at 2.03 and 2.04 Å", "O2": "2 Ni at 1.86 and 1.87 Å and 3 Mg (1 at 2.06, 1 at 2.22 and 1 at 2.56 Å)"}, "shortest_distances_of_other_pairs_Å": {"Mg–Ni": 2.81, "Mg–Mg": 3.36, "Ni–Ni": 3.52}, "lowest_mixture_of_other_formulas": [{"formula": "Mg4Ni3O8", "space_group": "I4/mmm", "share_of_atoms": 0.75, "formation_energy_eV_per_atom": -2.152, "structure_is_from": "our own calculations"}, {"formula": "O2", "share_of_atoms": 0.143}, {"formula": "Ni7O8", "space_group": "Fm-3m", "share_of_atoms": 0.107, "formation_energy_eV_per_atom": -1.166, "structure_is_from": "our own calculations"}], "energy_above_that_mixture_meV_per_atom": 172}, "structure": {"cell": {"a": 5.105, "b": 7.073, "c": 4.861}, "sites": [["Mg", "4c", 0.0731, 0.25, 0.4749], ["Ni", "4a", 0, 0, 0], ["O", "4c", 0.4451, 0.25, 0.6305], ["O", "8d", 0.1981, 0.5681, 0.6912]], "relaxed_in": "r²SCAN+U (U = 2.4 eV on Ni)", "before_relaxation": {"source": "a guess, made by putting other elements into a known structure and scaling its cell", "space_group": "Pnma", "cell": {"a": 5.189, "b": 7.245, "c": 5.148}, "sites": [["Mg", "4c", 0.0485, 0.25, 0.4903], ["Ni", "4a", 0, 0, 0], ["O", "4c", 0.48, 0.25, 0.5806], ["O", "8d", 0.2081, 0.5408, 0.7054]]}}, "notes_on_the_results": {"notes": ["DFT reaches this structure both by itself and after a learned potential has taken the relaxation's first steps. No distortion of lower symmetry was looked for, except any that an order of spins or orbitals brings, so the crystal may be unstable against one.", "With a gap as narrow as this crystal's, r²SCAN+U can put the wrong valley lowest, as it does in Ge.", "Through its 8 O, Mg shares faces with 2 Ni, edges with 4 Mg and 4 Ni, and corners with 6 Mg and 2 Ni. Through its 6 O, Ni shares faces with 2 Mg, edges with 4 Mg, and corners with 2 Mg and 6 Ni (Ni–O–Ni 137 to 141°).", "Another structure of this formula, one built by analogy with a form of MgMnO₃, in space group R-3, lies 94 meV per atom below the crystal. That structure has a formation energy of −1.660 eV per atom and 9.3 Å³ per atom, and is listed with 10 atoms in its primitive cell. On its own mesh of k-points, that structure's gap is 1.9 eV in r²SCAN+U.", "No lower state came from starting with parallel spins.", "Occupations of the d shells' natural orbitals, out of 1 for each spin, with U = 2.4 eV on Ni: Ni, 1.00, 0.99 × 2, 0.54, 0.53 in both spins.", "A run that starts from free atoms' orbitals, with high parallel spins, ends instead in a metal with moments of 1.1 μB. That lies 49 meV per atom above the lowest state that a search of the orbitals finds, with both on a starting guess that a learned potential had relaxed and DFT hadn't.", "The band gap is indirect, from a point near k = (0.26, 0, 0.39) to the zone-boundary point k = (0.5, 0, 0.5). The least direct gap lies at the zone-boundary point k = (0.5, 0, 0.5). Here k is in the reciprocal axes of the conventional cell."]}, "run_times": {"relaxation_and_ground_state": ["The learned potential PET-OMat, first guess at the structure, which DFT may not use (20 atoms): 8 s on 4 vCPUs (Intel Xeon).", "r²SCAN+U single point, 19 runs (20 atoms): from 8 s (72 k-points, light settings) to 31 s (72 k-points, spin-polarised, light settings) on 4 vCPUs (AMD EPYC), summing to 7.1 min.", "r²SCAN+U search for the lowest filling of the orbitals, 3 runs (20 atoms, spin-polarised, light settings): from 39 s (18 k-points) to 3.5 min (3×3×3 k-mesh) on 4 vCPUs (AMD EPYC), summing to 4.8 min.", "r²SCAN+U relaxation, 4 runs (20 atoms, spin-polarised): from 46 s to 54 s (both of those: 200 k-points, 11 steps) on 16 vCPUs (AMD EPYC), summing to 3.3 min.", "r²SCAN+U single point with band energies, 2 runs (20 atoms, 216 k-points): 9 s (bands at 46 k-points) and 13 s (bands at 144 k-points) on 16 vCPUs (AMD EPYC).", "r²SCAN+U single point with band energies, 2 runs (20 atoms, 216 k-points, bands at 10 k-points): 19 to 20 s each on 4 vCPUs (AMD EPYC).", "Together these used 1.8 vCPU-hours."]}}